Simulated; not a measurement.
{"formula": "Ba2CuTeS5", "space_group": "Cmc2_1", "property": "effective masses", "method": {"name": "r²SCAN+rVV10 without spin–orbit coupling or phonons, as the bare bands' conductivity masses, averaged over each edge's carriers at 300 K", "program": "The DFT code and BoltzTraP2 26.3.1", "known_error": "We have no test on magnets, whose masses depend strongly on the functional."}, "notes": ["A carrier's mass is the harmonic mean over directions.", "The distance to the next band is the least at one k-point, among the states within 0.1 eV of the edge.", "Spin–orbit coupling on its heavy atoms can change the masses markedly.", "The moments are held in their order, which a real crystal may have lost at 300 K. Another order, even of nearly the same energy, can halve or double a heavy mass.", "The remaining notes are on the crystal's structure and ground state.", "A non-collinear magnetic order, of which none was calculated, may be lower.", "r²SCAN+rVV10 can choose the wrong magnetic order, or give one to a crystal that really has none."], "caution": "Some of these results are doubtful; see the notes after them.", "values": {"electron_mass_mₑ": 1.5, "electron_masses_by_direction_mₑ": {"along a": 0.86, "along c": 1.2, "along b": 13}, "electron_density_of_states_mass_mₑ": 2.0, "effective_density_of_conduction_states_at_300_K_per_cm3": 7e+19, "distance_to_the_next_conduction_band_of_its_spin_eV": 0.13, "hole_mass_mₑ": 0.85, "hole_masses_by_direction_mₑ": {"along a": 0.36, "along c": 1.5, "along b": 32}, "hole_density_of_states_mass_mₑ": 2.2, "effective_density_of_valence_states_at_300_K_per_cm3": 8.1e+19, "distance_to_the_next_valence_band_of_its_spin_eV": 0.0}, "structure": {"cell": {"a": 4.102, "b": 18.281, "c": 12.091}, "sites": [["Ba", "4a", 0, 0.1149, 0], ["Ba", "4a", 0, 0.1191, 0.3944], ["Cu", "4a", 0, 0.4713, 0.2337], ["Te", "4a", 0, 0.2114, 0.6941], ["S", "4a", 0, 0.0347, 0.6704], ["S", "4a", 0, 0.2886, 0.0476], ["S", "4a", 0, 0.2918, 0.3413], ["S", "4a", 0, 0.3441, 0.6967], ["S", "4a", 0, 0.4966, 0.4132]], "relaxed_in": "r²SCAN+rVV10", "starting_structure": "a calculated one from the Alexandria database"}, "ground_state": {"method": "r²SCAN+rVV10", "program": "dft", "energy_above_hull_meV_per_atom": 75, "magnetic_order": "antiferromagnetic"}, "notes_on_the_results": {"notes": ["HSE06 puts a band edge in another valley, so the masses may differ from these.", "The gap of these bands, 0.24 eV, is well under HSE06's, 1.10, so their edges may be other states than the real ones, or have other shapes.", "The magnetic cell is twice as large as the crystal's primitive cell. That folds the bands, so the next band can be the same one, brought from another wavevector.", "The remaining notes are on the crystal's structure and ground state.", "The ground state's band edges weren't searched for again with spin–orbit coupling, so its gap with that may be too wide.", "In r²SCAN+rVV10, a gap as narrow as this crystal's is often half the real one, or less."]}, "run_times": {"this_property": ["r²SCAN+rVV10 single point with band energies, 9 runs (36 atoms, 40 k-points, spin-polarised): from 39 s (bands at 1 k-point) to 7.9 min (bands at 253 k-points) on 16 vCPUs (AMD EPYC), summing to 41 min.", "BoltzTraP2, band interpolation and Boltzmann transport (36 atoms, 16 bands, 556 irreducible k-points): 12 s on 4 vCPUs (Intel Xeon).", "Together these used 11 vCPU-hours."]}}